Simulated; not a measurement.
{"title": "SiHCl₃(g) → SiHCl₂* + Cl*, at whichever two nearby dimer atoms give the lowest path (bare Si and bare Si) on Si(001)-2×1, strained by −3.0% in its plane", "sort": "dissociative adsorption", "process": "epitaxy on Si from the vapour, or its doping, pretreatment or contamination", "equation": "SiHCl₃(g) → SiHCl₂* + Cl*", "surface": "Si(001)-2×1, strained by −3.0% in its plane: rows of dimers, eight to a cell. It is clean. The site is whichever two nearby dimer atoms give the lowest path (Si and Si), which are bare. In the equation, * marks a group on the surface.", "molecules": ["trichlorosilane"], "series": [{"series": "dissociative adsorption, as the strain changes (reaction: SiHCl₃(g) → SiHCl₂* + Cl*; crystal: Si; face: (001)-2×1; cover of the other sites: none; at whichever two nearby dimer atoms give the lowest path (bare Si and bare Si))", "what_changes": "the strain", "here": "strained by −3.0% in its plane"}, {"series": "dissociative adsorption, as the reaction changes (crystal: Si; face: (001)-2×1; cover of the other sites: none; strain: strained by −3.0% in its plane; at whichever two nearby dimer atoms give the lowest path (bare Si and bare Si))", "what_changes": "the reaction", "here": "SiHCl₃(g) → SiHCl₂* + Cl*"}, {"series": "dissociative adsorption, as the crystal changes (reaction: SiHCl₃(g) → SiHCl₂* + Cl*; face: (001)-2×1; cover of the other sites: none; site: whichever two nearby dimer atoms give the lowest path; strain: strained by −3.0% in its plane)", "what_changes": "the crystal", "here": "Si, at whichever two nearby dimer atoms give the lowest path (bare Si and bare Si)"}], "method": {"slab": "The slab has 7 atomic layers, and was built, before its strain, at the bulk's r²SCAN+rVV10 lattice constants. Its lowest two layers are held, as is the underside's ending of H. The top's reconstruction and cover were chosen, and weren't tested against others. For this record DFT relaxed all but the 64 held atoms of the slab's 144 (Si₁₁₂H₃₂), in a periodic cell of 14.91 by 14.91 Å at 90° (2.22 nm²) that is 27.5 Å high.", "dft": "Plane-wave PAW DFT in our DFT code, with a cutoff of 510 eV (around which the plane waves fade out), the single k-point (0.25, 0.25), Gaussian smearing of 0.02 eV and a dipole correction. Each gas is one molecule in a box, at the same cutoff. Structures were converged on r²SCAN+rVV10's own forces, to 0.03 eV/Å unless a doubt says otherwise, by our optimiser, in which a learned potential only chooses the next point. Each energy is then a single point with a search for lower electronic states, magnetic ones included. The values in HSE06-D3(BJ), rev-vdW-DF2 and RPBE are such single points on r²SCAN+rVV10's structures, and not those methods' own minima or saddles. RPBE has no dispersion term, so can put a state that dispersion binds, as it does a large adsorbed molecule, far too high. The values on a finer k-mesh are single points on the same structures. VASP 6.6.1 repeated r²SCAN+rVV10's single points, with its own PAW datasets and a cutoff of 600 eV.", "search": "Paths were searched with the potential PET-MAD (PET-MAD-S 1.6, learned from r²SCAN without spin), with D3(BJ) added. From 10 choices of reacting atoms it relaxed 112 poses with the bonds half made, tried to climb from 17 of them to saddles, and drove the bonds from 10 other starts, and found 7 paths, repeats included. The choices were of these sorts: the two halves go to the two atoms of one dimer; the two halves go to neighbouring atoms of two dimers in one row; the two halves go to facing atoms of two dimer rows; the two halves go to opposite ends of two neighbouring dimers. 3 of the lowest paths were then tried in DFT. The record gives one that runs downhill from the gas if there is one, and otherwise the lowest, preferring those without side reactions. Each saddle has a negative curvature in DFT, and was followed down on both sides. A lower path, or another reaction altogether, may exist. Any barrier between the gas and the path's start wasn't searched for in DFT.", "zero_point_terms": "They are harmonic, from the vibrations of 11 atoms at and around the reacting bonds, with all the others held. Each is for r²SCAN+rVV10's own states, and needn't suit a method whose value is between others.", "warnings": "The optimiser's points go through the program's interface for dynamics, which can warn of a trajectory's energy whenever the search jumps to an unrelated structure. A real change of electronic state at a given structure shows against its single point, and is then listed as a doubt."}, "known_errors": ["This sort of step missed our check against measurements. Against 3 measured activation energies of hydrides' and HCl's sticking on Si(001) and Ge(001), with zero-point terms added and the lowest of our mechanisms for each, r²SCAN+rVV10 was off by 0.33 eV on average (98% of their mean size), and too low in each. On the same structures the error was 0.26 eV (77%) in HSE06-D3(BJ), 0.21 eV (62%) in rev-vdW-DF2, 0.19 eV (57%) in RPBE. An apparent activation energy of sticking is only a rough measure of the saddle's energy from the gas.", "In 94 random steps of this kind, a second search with two to four times the tries found a path more than 0.1 eV lower, or one with no barrier, in 6, where barriers averaged 1.0 eV. Six slower ones hadn't ended, and neither search can find a mechanism that wasn't among its routes.", "On our structures, mostly of non-metals, VASP's single points repeated 133 of r²SCAN+rVV10's barriers to 0.008 eV on average (1% of their mean size), and 159 reaction energies to 0.012 eV (1%). A finer k-mesh moved such values by under 0.01 eV on average (under 1%), and by 0.17 eV at most.", "Energies are electronic ones, extrapolated to no smearing, with no zero-point, thermal or entropy terms and no spin–orbit coupling. They hold for this slab and coverage, and the slab's size wasn't varied for this case."], "reacting_bonds": {"site_and_mechanism": "the two halves go to the two atoms of one dimer", "bonds_to_form": ["Si145–Si11", "Cl146–Si12"], "bonds_to_break": ["Si145–Cl146"]}, "outcome": "One saddle was found on the path.", "values": [{"quantity": "barrier", "definition": "The energy of the saddle less that of the path's start.", "eV": {"r²SCAN+rVV10": 0.19, "HSE06-D3(BJ)": 0.15, "rev-vdW-DF2": 0.21, "RPBE": 0.29, "r²SCAN+rVV10 on a finer k-mesh": 0.19, "r²SCAN+rVV10 in VASP": 0.19}, "agreement": "The slab's 3 methods with dispersion span 0.06 eV, or 32% of r²SCAN+rVV10's value.", "zero_point_term_to_add_eV": {"r²SCAN+rVV10": -0.01}}, {"quantity": "saddle's energy from the gas", "definition": "The energy of the saddle less that of the reactants apart. It's negative where the saddle lies below the gas's level.", "eV": {"r²SCAN+rVV10": -0.23, "HSE06-D3(BJ)": -0.43, "rev-vdW-DF2": -0.2, "RPBE": 0.46, "r²SCAN+rVV10 on a finer k-mesh": -0.23, "r²SCAN+rVV10 in VASP": -0.24}, "agreement": "The slab's 3 methods with dispersion agree on the sign, and span 0.23 eV, or 100% of r²SCAN+rVV10's value. RPBE, without dispersion, has the opposite sign to r²SCAN+rVV10.", "zero_point_term_to_add_eV": {"r²SCAN+rVV10": 0.0}}, {"quantity": "reverse barrier", "definition": "The energy of the saddle less that of the path's end.", "eV": {"r²SCAN+rVV10": 2.17, "HSE06-D3(BJ)": 2.21, "rev-vdW-DF2": 2.05, "RPBE": 1.86, "r²SCAN+rVV10 on a finer k-mesh": 2.17, "r²SCAN+rVV10 in VASP": 2.19}, "agreement": "The slab's 3 methods with dispersion span 0.16 eV, or 7% of r²SCAN+rVV10's value.", "zero_point_term_to_add_eV": {"r²SCAN+rVV10": -0.03}}, {"quantity": "largest rise", "definition": "Each method's own largest rise from one state to a later one, between the reactants and the products, among the states that it calculated. In r²SCAN+rVV10 it's from the path's start to the saddle.", "eV": {"r²SCAN+rVV10": 0.19, "HSE06-D3(BJ)": 0.15, "rev-vdW-DF2": 0.21, "RPBE": 0.46, "r²SCAN+rVV10 on a finer k-mesh": 0.19, "r²SCAN+rVV10 in VASP": 0.19}, "agreement": "The slab's 3 methods with dispersion span 0.06 eV, or 32% of r²SCAN+rVV10's value.", "zero_point_term_to_add_eV": {"r²SCAN+rVV10": -0.01}}, {"quantity": "adsorption energy", "definition": "The energy of the path's start less that of the reactants apart. It's negative where the gas binds, before it reacts. Only places near the reacting sites were searched.", "eV": {"r²SCAN+rVV10": -0.41, "HSE06-D3(BJ)": -0.58, "rev-vdW-DF2": -0.41, "RPBE": 0.17, "r²SCAN+rVV10 on a finer k-mesh": -0.41, "r²SCAN+rVV10 in VASP": -0.43}, "agreement": "The slab's 3 methods with dispersion agree on the sign, and span 0.17 eV, or 41% of r²SCAN+rVV10's value. RPBE, without dispersion, has the opposite sign to r²SCAN+rVV10.", "zero_point_term_to_add_eV": {"r²SCAN+rVV10": 0.01}}, {"quantity": "reaction energy", "definition": "The energy of the path's end less that of the reactants apart. It's negative where the step releases energy. The product is the minimum in which this path ends, and may not be the lowest.", "eV": {"r²SCAN+rVV10": -2.4, "HSE06-D3(BJ)": -2.64, "rev-vdW-DF2": -2.25, "RPBE": -1.41, "r²SCAN+rVV10 on a finer k-mesh": -2.4, "r²SCAN+rVV10 in VASP": -2.42}, "agreement": "The slab's 3 methods with dispersion agree on the sign, and span 0.39 eV, or 16% of r²SCAN+rVV10's value. RPBE, without dispersion, has the same sign as r²SCAN+rVV10.", "zero_point_term_to_add_eV": {"r²SCAN+rVV10": 0.03}}], "rate_constants": {"about": "log₁₀ of rates in s⁻¹ over one saddle at one site, by harmonic transition-state theory. Each takes its method's energies, and r²SCAN+rVV10's quantum vibrations of the atoms that the zero-point terms cover, with those under 50 cm⁻¹ raised to that. The spread is that of the methods with dispersion. It isn't the whole error, since tunnelling, other paths, anharmonic motion and the other atoms' entropy are left out. None is given where a barrier is too low for the theory, or from a molecule that the method binds by under 3kT. They haven't been checked against measurements, and aren't rates of growth or etching.", "tables": [{"of": "From the gas over the saddle. It's for a free site and an ideal gas at 1 Torr, and holds while adsorbed molecules mostly desorb again. None is given where they would mostly fill the site.", "rates": [{"celsius": 400, "log10_per_second": {"r²SCAN+rVV10": 2.1, "HSE06-D3(BJ)": 3.7, "rev-vdW-DF2": 1.9, "RPBE": -3.0}, "spread_in_decades": 1.8}, {"celsius": 600, "log10_per_second": {"r²SCAN+rVV10": 2.0, "HSE06-D3(BJ)": 3.1, "rev-vdW-DF2": 1.8, "RPBE": -2.0}, "spread_in_decades": 1.3}, {"celsius": 800, "log10_per_second": {"r²SCAN+rVV10": 1.9, "HSE06-D3(BJ)": 2.8, "rev-vdW-DF2": 1.8, "RPBE": -1.3}, "spread_in_decades": 1.0}, {"celsius": 1000, "log10_per_second": {"r²SCAN+rVV10": 1.9, "HSE06-D3(BJ)": 2.7, "rev-vdW-DF2": 1.7, "RPBE": -0.9}, "spread_in_decades": 1.0}]}, {"of": "From the path's start over the saddle. The molecule can desorb instead, so this doesn't rank gases by how readily they react.", "rates": [{"celsius": 400, "log10_per_second": {"r²SCAN+rVV10": 10.4, "HSE06-D3(BJ)": 10.7, "rev-vdW-DF2": 10.3, "RPBE": null}, "spread_in_decades": 0.4}, {"celsius": 600, "log10_per_second": {"r²SCAN+rVV10": 10.7, "HSE06-D3(BJ)": 10.9, "rev-vdW-DF2": 10.6, "RPBE": null}, "spread_in_decades": 0.3}, {"celsius": 800, "log10_per_second": {"r²SCAN+rVV10": 10.9, "HSE06-D3(BJ)": 11.1, "rev-vdW-DF2": 10.8, "RPBE": null}, "spread_in_decades": 0.3}, {"celsius": 1000, "log10_per_second": {"r²SCAN+rVV10": 11.0, "HSE06-D3(BJ)": 11.2, "rev-vdW-DF2": 11.0, "RPBE": null}, "spread_in_decades": 0.2}]}, {"of": "Backwards from the path's end over the saddle.", "rates": [{"celsius": 400, "log10_per_second": {"r²SCAN+rVV10": -3.7, "HSE06-D3(BJ)": -4.0, "rev-vdW-DF2": -2.8, "RPBE": -1.4}, "spread_in_decades": 1.2}, {"celsius": 600, "log10_per_second": {"r²SCAN+rVV10": 0.0, "HSE06-D3(BJ)": -0.3, "rev-vdW-DF2": 0.7, "RPBE": 1.8}, "spread_in_decades": 1.0}, {"celsius": 800, "log10_per_second": {"r²SCAN+rVV10": 2.3, "HSE06-D3(BJ)": 2.1, "rev-vdW-DF2": 2.9, "RPBE": 3.8}, "spread_in_decades": 0.8}, {"celsius": 1000, "log10_per_second": {"r²SCAN+rVV10": 3.9, "HSE06-D3(BJ)": 3.8, "rev-vdW-DF2": 4.4, "RPBE": 5.1}, "spread_in_decades": 0.6}]}]}, "notes": ["A separate search over sites and conformers found no product of this equation alone that lies more than 0.05 eV below this path's.", "HSE06-D3(BJ)'s values are less sure, since the program warned of the surface before the step, the path's start, the saddle and the path's end (dispersion reference change)."], "states": {"about": "All of these are r²SCAN+rVV10's, unless a key names another method. An atom's number is its place in the cell, and a bonded neighbour is any atom within about 1.3 times the sum of the covalent radii, which at a saddle can be a mere contact. Energies count from the surface before the step, with any arriving gas far away. An imaginary wavenumber is from DFT's curvature along a direction that the optimiser's model gave, so its size is a lower limit. Stiff vibrations are the harmonic ones above 1300 cm⁻¹, of the atoms around the reacting bonds alone. Bader's charges are left out where their basins were doubtful, and on a slab with covalent bonds between like atoms, where their signs can mislead. Löwdin's are on another scale, and are too positive by the electrons that their orbitals miss, as their mean shows. A slab's gap and edges are those of the whole thin slab at its k-points, surface states and underside included, so they aren't the material's own. Those points omit Γ, so they can overstate even the slab's gap, and serve only to compare states. Where a molecule has no bound empty level, its LUMO is a state of its box. The dipole is the whole cell's, and is positive where its positive end is on top.", "in_order": [{"state": "the surface before the step", "is": "a minimum", "bonded_neighbours_Å": {"Si11": "Si12 2.34, Si23 2.37, Si27 2.37", "Si12": "Si24 2.30, Si28 2.30, Si11 2.34"}, "loewdin_charges_e": {"Si11": -0.12, "Si12": 0.26, "mean of all atoms": 0.04}, "gap_eV": {"r²SCAN+rVV10": 0.88, "HSE06-D3(BJ)": 1.29}, "band_edges_from_the_vacuum_eV": {"r²SCAN+rVV10": {"highest_filled": -5.46, "lowest_empty": -4.58}, "HSE06-D3(BJ)": {"highest_filled": -5.64, "lowest_empty": -4.36}}, "dipole_e_Å": -0.28}, {"state": "the arriving gas", "is": "a molecule of SiHCl₃", "lengths_Å": {"Si145–Cl146": 2.03}, "stiff_vibrations_per_cm": [2303], "bonded_neighbours_Å": {"Si145": "H149 1.47, Cl148 2.03, Cl146 2.03, Cl147 2.03", "Cl146": "Si145 2.03"}, "loewdin_charges_e": {"Si145": 1.09, "Cl146": -0.22, "mean of all atoms": 0.07}, "homo_lumo_gap_eV": {"r²SCAN+rVV10": 7.45, "HSE06-D3(BJ)": 8.21}}, {"state": "the path's start", "is": "a minimum", "energy_eV": -0.41, "lengths_Å": {"Si145–Si11": 3.85, "Cl146–Si12": 2.73, "Si145–Cl146": 2.08}, "stiff_vibrations_per_cm": [2319], "bonded_neighbours_Å": {"Si11": "Si27 2.37, Si23 2.37, Si12 2.38", "Si12": "Si28 2.31, Si24 2.31, Si11 2.38", "Si145": "H149 1.46, Cl148 2.02, Cl147 2.02, Cl146 2.08", "Cl146": "Si145 2.08"}, "loewdin_charges_e": {"Si11": -0.18, "Si12": 0.26, "Si145": 1.07, "Cl146": -0.13, "mean of all atoms": 0.04}, "gap_eV": {"r²SCAN+rVV10": 0.9, "HSE06-D3(BJ)": 1.32}, "dipole_e_Å": 0.01}, {"state": "the saddle", "is": "a saddle", "energy_eV": -0.23, "lengths_Å": {"Si145–Si11": 2.98, "Cl146–Si12": 2.38, "Si145–Cl146": 2.17}, "angles_deg": {"Cl146–Si145–Si11": 82, "Si145–Cl146–Si12": 103}, "imaginary_wavenumber_per_cm": 89, "stiff_vibrations_per_cm": [2287], "bonded_neighbours_Å": {"Si11": "Si27 2.34, Si23 2.35, Si12 2.36", "Si12": "Si28 2.31, Si24 2.31, Si11 2.36, Cl146 2.38", "Si145": "H149 1.46, Cl148 2.03, Cl147 2.07, Cl146 2.17", "Cl146": "Si145 2.17, Si12 2.38"}, "loewdin_charges_e": {"Si11": -0.18, "Si12": 0.28, "Si145": 0.98, "Cl146": -0.06, "mean of all atoms": 0.04}, "gap_eV": {"r²SCAN+rVV10": 0.92, "HSE06-D3(BJ)": 1.32}, "dipole_e_Å": -0.22}, {"state": "the path's end", "is": "a minimum", "energy_eV": -2.4, "lengths_Å": {"Si145–Si11": 2.33, "Cl146–Si12": 2.08, "Si145–Cl146": 4.13}, "stiff_vibrations_per_cm": [2244], "bonded_neighbours_Å": {"Si11": "Si27 2.33, Si23 2.33, Si145 2.33, Si12 2.40", "Si12": "Cl146 2.08, Si28 2.33, Si24 2.33, Si11 2.40", "Si145": "H149 1.48, Cl147 2.06, Cl148 2.07, Si11 2.33", "Cl146": "Si12 2.08"}, "loewdin_charges_e": {"Si11": -0.02, "Si12": 0.38, "Si145": 0.81, "Cl146": -0.23, "mean of all atoms": 0.04}, "gap_eV": {"r²SCAN+rVV10": 0.93, "HSE06-D3(BJ)": 1.34}, "dipole_e_Å": -0.3}]}, "structures": {"about": "Positions in Å of the reacting groups and the atoms that hold them, with the vacuum along +z. The slab is periodic in its plane, so two bonded atoms may be printed a cell apart. The minima and saddles are r²SCAN+rVV10's.", "the path's start": "Si11 7.97 7.45 15.51; Si12 10.24 7.46 14.82; Si23 7.55 5.71 13.96; Si24 11.08 5.49 13.96; Si27 7.55 9.20 13.98; Si28 11.09 9.44 13.96; Si145 10.20 7.27 18.66; Cl146 11.64 7.45 17.17; Cl147 11.19 6.79 20.35; Cl148 9.26 9.04 18.86; H149 9.27 6.20 18.27", "the saddle": "Si11 8.05 7.45 15.40; Si12 10.36 7.46 14.88; Si23 7.54 5.68 13.95; Si24 11.09 5.47 13.96; Si27 7.53 9.23 13.96; Si28 11.09 9.45 13.96; Si145 9.06 7.43 18.21; Cl146 10.97 7.44 17.18; Cl147 9.88 7.24 20.09; Cl148 8.18 9.26 18.29; H149 8.31 6.17 18.07", "the path's end": "Si11 8.19 7.48 15.16; Si12 10.58 7.47 15.14; Si23 7.53 5.61 13.93; Si24 11.09 5.51 13.97; Si27 7.56 9.30 13.86; Si28 11.10 9.42 13.96; Si145 7.19 7.79 17.24; Cl146 11.30 7.48 17.09; Cl147 7.23 9.81 17.66; Cl148 5.22 7.19 17.17; H149 7.79 7.10 18.40"}, "run_times": ["relaxations with the learned potential PET-MAD and D3(BJ) (144 atoms): 42 s on 8 vCPUs (AMD EPYC).", "r²SCAN+rVV10 relaxation in our DFT code, with the learned potential PET-MAD choosing the steps, 8 runs (144 to 149 atoms): 58 to 200 s each on 16 vCPUs (AMD EPYC, Intel Xeon).", "r²SCAN+rVV10 single point in our DFT code, with a search for lower electronic states, 11 runs (144 to 149 atoms): 122 to 507 s each on 16 vCPUs (AMD EPYC, Intel Xeon, Intel Xeon 6975P-C, Intel Xeon Platinum 8259CL).", "search for the step's paths with the learned potential PET-MAD and D3(BJ) (149 atoms): 5,907 s on 16 vCPUs (AMD EPYC).", "r²SCAN+rVV10 relaxation of a molecule in our DFT code, with the learned potential PET-MAD choosing the steps (5 atoms): 15 s on 8 vCPUs (AMD EPYC).", "r²SCAN+rVV10 single point of a molecule in our DFT code, with a search for lower electronic states, 2 runs (5 atoms): 18 to 27 s each on 8 vCPUs (AMD EPYC).", "r²SCAN+rVV10 search for saddles and their ends in our DFT code, with the learned potential PET-MAD choosing the steps (149 atoms): 1,439 s on 16 vCPUs (AMD EPYC).", "rev-vdW-DF2 single point of a molecule in our DFT code, with a search for lower electronic states (5 atoms): 12 s on 8 vCPUs (AMD EPYC).", "RPBE single point of a molecule in our DFT code, with a search for lower electronic states (5 atoms): 7 s on 8 vCPUs (AMD EPYC).", "HSE06-D3(BJ) single point of a molecule in our DFT code, with a search for lower electronic states (5 atoms): 16 s on 8 vCPUs (AMD EPYC).", "rev-vdW-DF2 single point in our DFT code, with a search for lower electronic states (144 atoms): 62 s on 16 vCPUs (AMD EPYC).", "RPBE single point in our DFT code, with a search for lower electronic states (144 atoms): 51 s on 16 vCPUs (AMD EPYC).", "HSE06-D3(BJ) single point in our DFT code, with a search for lower electronic states (144 atoms): 19 s on one H200.", "r²SCAN+rVV10 single point in our DFT code, with a search for lower electronic states (144 atoms): 731 s on 32 vCPUs (Intel Xeon).", "rev-vdW-DF2 single points on 3 structures in our DFT code, with a search for lower electronic states (149 atoms): 277 s on 16 vCPUs (AMD EPYC).", "RPBE single points on 3 structures in our DFT code, with a search for lower electronic states (149 atoms): 541 s on 16 vCPUs (Intel Xeon).", "HSE06-D3(BJ) single points on 3 structures in our DFT code, with a search for lower electronic states (149 atoms): 62 s on one H200.", "r²SCAN+rVV10 single points on 3 structures in our DFT code, with a search for lower electronic states (149 atoms): 1,282 s on 32 vCPUs (Intel Xeon).", "r²SCAN+rVV10 force constants by finite differences in our DFT code, 4 runs (144 to 149 atoms): 395 to 1,793 s each on 16 vCPUs (AMD EPYC, Intel Xeon).", "r²SCAN+rVV10 force constants by finite differences in our DFT code (5 atoms): 65 s on 8 vCPUs (AMD EPYC).", "search for the lowest product with the learned potential PET-MAD and D3(BJ) (149 atoms): 383 s on 16 vCPUs (Intel Xeon)."]}